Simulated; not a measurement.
{"formula": "WOF4", "space_group": "I4", "property": "point defect", "of": {"defect": "N on O's site"}, "method": {"name": "r²SCAN+rVV10 supercell at one k-point, searched from several starting structures in PBEsol, relaxed in VASP, given its energies by single points in our DFT code, corrected for its size, and set against HSE06's band edges", "program": "VASP 6.6.1 for the supercells' structures, with our DFT code for their energies, our DFT code for the band edges and the permittivity, and pydefect 0.10.1 for the correction", "known_error": "Twenty-four acceptors' levels were 0.26 eV from measured ones on average, and mostly too deep, and localised holes were up to 0.8 eV too deep; formation energies were 0.5 eV off for Schottky and Frenkel pairs, nearly all in halides, and a like calculation of neutral oxygen vacancies was 0.8 eV off. All those tests but the oxygen vacancies' had VASP's energies for the supercells, and not our DFT code's. The cells weren't relaxed again in our DFT code, which would usually change the energies only slightly. A capture's relaxation and emission peak are more sensitive to that."}, "notes": ["Charges from +3 to −1 were calculated, in a supercell of 60 atoms whose images lie 9.8 Å apart. There, at one mean-value k-point, away from Γ, VASP relaxed 17 defect structures with PBEsol, and then, with r²SCAN+rVV10, the best at each charge that the defect held. A relaxation stops, often at its first step in the second functional, once it is predicted to gain under 4 meV more in the first or 8 meV in the second, and that gain is counted. One that runs out of steps may have up to 50 meV left. The size correction (after Kumagai and Oba) uses a static permittivity of 4.0 to 5.6 by axis.", "The remaining notes are on the crystal's structure and ground state.", "In a wide-gap oxide of Ti, V, Nb, Ta, Mo or W, the gap in r²SCAN+rVV10 is typically 0 to 15% below the measured edge of absorption, by our tests.", "With spin–orbit coupling a gap in r²SCAN+rVV10 is usually too narrow, so it needn't be nearer the real one than the gap without."], "caution": "Some of these results are doubtful; see the notes after them.", "values": {"host_band_gap_eV": 6.28, "stable_charges": [3, 1, 0, -1], "further_charges_may_be_stable": true, "transition_levels": [{"charges": "+3/+1", "above_valence_band_eV": 1.81, "below_conduction_band_eV": 4.47}, {"charges": "+1/0", "above_valence_band_eV": null, "below_conduction_band_eV": null}, {"charges": "0/-1", "above_valence_band_eV": 3.8, "below_conduction_band_eV": 2.48, "kind": "hole localised at the defect"}], "formation_energy_with_fermi_level_at_valence_band_top_eV": {"+3": null, "+2": null, "+1": 0.52, "0": 2.52, "-1": 6.32}, "formation_energy_with_fermi_level_in_mid_gap_eV": 2.52, "growth_for_these_energies": {"favours_the_defect": "most", "chemical_potentials_from_elements_at_0_K_eV": {"N": -1.03, "O": -3.32}, "in_equilibrium_with": ["N₂ gas at 1000 K and 1 bar", "elemental W", "solid WF₆ from the Materials Project"]}, "unpaired_electrons": {"+3": null, "+1": 2, "0": 1, "-1": 0}, "capture_of_a_carrier": {"charge_before": 0, "captures": "electron", "zero_phonon_line_eV": 2.48, "relaxation_energy_eV": 1.14, "mean_phonon_energy_meV": 64, "huang_rhys_factor": 17.8, "classical_barrier_to_nonradiative_capture_eV": 0.4, "emission_peak_if_radiative_eV": 1.34, "emission_width_at_300_K_eV": 0.69}}, "structure": {"cell": {"a": 6.317, "c": 3.955}, "sites": [["W", "2a", 0, 0, 0], ["O", "2a", 0, 0, 0.4346], ["F", "8c", 0.0857, 0.2746, 0.9186]], "relaxed_in": "r²SCAN+rVV10", "starting_structure": "a calculated one from the Materials Project"}, "ground_state": {"method": "r²SCAN+rVV10", "program": "our DFT code", "energy_above_hull_meV_per_atom": 0, "magnetic_order": "none"}, "notes_on_the_results": {"notes": ["Aligned by the mean electrostatic potential, HSE06's valence-band top lies 0.89 eV below r²SCAN+rVV10's, and its conduction-band bottom 0.50 eV above r²SCAN+rVV10's, whose gap is 4.89 eV with the supercell's settings. These values leave out spin–orbit coupling, which narrows the ground state's gap by 0.13 eV. Unless it is said below, a deep level stays put while those edges move, so its depth changes by that edge's shift.", "The formation energies and levels are from single points in our DFT code with r²SCAN+rVV10, at the same k-point, on the structures that VASP relaxed: the perfect cell's and the defect's at charges of +3, +2, +1, 0 and −1, and also as the trapped hole distorts it. The elements' energies are our DFT code's too, as the chemical potentials are. The structures, the spins, the orbitals that decide which states count and the relaxation that follows a capture are VASP's. So are r²SCAN's own gap and band edges above, and the energy by which the perfect crystal traps a carrier, which therefore compares only roughly with the energies here.", "The level (+3/+1) takes more than one electron at once, but a charge between may be stable, so a negative U isn't shown. The level (+1/0) isn't settled, since if the localised hole comes out too deep, it comes out too near the valence band. The crossing (+1/−1) doesn't depend on that, and lies 2.90 eV above the valence-band top. At the level (0/−1) the hole is localised on and around one N (one with 2 W neighbours). Its energy is taken from the orbital that it empties, in the distorted cell with that orbital filled, since r²SCAN would spread it out, and moves with the valence-band top from r²SCAN to HSE06.", "At a charge of −1, it has 2 W at 1.72 to 2.06 Å, where O had 2 W at 1.72 to 2.24 Å. At a charge of +1, with two unpaired electrons and 78% of the atoms' spin on one N, it has 2 W at 2.03 to 2.32 Å, where O had 2 W at 1.72 to 2.24 Å. At a charge of +3, it has 2 F at 1.34 to 1.56 Å, where O had 1 W at 1.72 Å (of which 1 W is now 3.18 Å away), and lies 0.8 Å off the site, and one W atom has moved 1.1 Å off its site. At a charge of 0 the defect has the localised hole. 46% of its orbital is on one N, with 26% on one W and 22% in all on two F nearby. The N's 2 bonds to W, of 1.72 to 2.06 Å, lengthen by between 0.07 and 0.19 Å.", "At a charge of 0 the defect can capture an electron from the conduction-band bottom, which frees 2.48 eV. The atoms then move, by 3.6 amu^½ Å in mass-weighted distance, and give 1.14 eV to phonons, so the emission peaks at 1.34 eV. Of that relaxation, 0.37 eV is the correction for the cell's size, mostly for the ions' polarisation beyond it. The motion and its forces are only those within the cell. By the forces that set off that motion, the phonons' mean energy is 64 meV, and so the Huang–Rhys factor is 18. That makes the band 0.64 eV wide at half its height in the cold, and 0.69 eV at 300 K. The two states' parabolas cross 0.40 eV up, which is the classical barrier to capture without light. Any error in HSE06's gap passes into these energies. Stiff modes rule the phonons' mean energy, so the Huang–Rhys factor is a lower bound. The electron is taken from its band's edge, though by this method it first traps itself in this crystal, by 0.72 eV, which would lower the zero-phonon line by as much. In our tests in GaN, this method's emission peaks were 0.15 to 0.9 eV too low.", "At a charge of +3 and +2 at least one starting structure didn't settle, or rearranged the whole cell, and is left out.", "By this method a hole also traps itself in the perfect crystal, by 1.14 eV, so no more than the rest of its depth binds it to the defect.", "These numbers aren't settled, and are only for information. Counted from the valence-band top, the runs put the level (+1/0) at 2.01 eV.", "F₂, N₂ and O₂ are taken as no richer than at 1000 K and 1 bar, and all else is at 0 K. With the Fermi level near enough to the valence-band top its energy is below zero, so it would form until it had pushed the Fermi level back.", "The size correction reaches 2.6 eV, so the energy at a charge of +3 is less sure. The charge 0 may not be stable, since its hole moves with a band edge that may lie far beyond HSE06's. No charge more positive than +3 was calculated, though it may reach one, so a level may be missing, and the formation energy too high. Each charge's spin was chosen at a k-point that splits degenerate levels, and in PBEsol unless another came close there, so a higher one may be the true one. Only the nearest neighbours are listed, so longer bonds may be left out. In such a compound of W, HSE06's gap may be too wide as well as too narrow, and the levels' depths err with it. The edges' error also passes into the formation energies of charged states, and of those with a shallow or localised carrier.", "At one or more charges, the potentials at the distant atoms, on which the correction for the supercell's size is aligned, disagree among themselves. So that correction is unusually uncertain there, and the values that it's likeliest to spoil aren't given.", "With two or more holes, this defect may have a lower structure than the search found, since the atoms around it can then bond or move in more ways than were tried. So the values that this is likeliest to change aren't given, and the others are for the structures that were found."]}, "run_times": {"this_property": ["Our DFT code, r²SCAN single point, 2 runs (6 atoms): 5 s (108 k-points) and 9 s (500 k-points) on 4 vCPUs (AMD EPYC).", "Our DFT code, r²SCAN single point with band energies, 3 runs (6 atoms, 108 k-points): from 6 s (bands at 59 k-points) to 10 s (bands at 113 k-points) on 4 vCPUs (AMD EPYC), summing to 22 s.", "Our DFT code, HSE06 single point with band energies (6 atoms, 81 k-points, bands at 5 k-points): 18 s on 16 vCPUs (AMD EPYC).", "Our DFT code, r²SCAN single point with band energies (6 atoms, 360 k-points, bands at 4 k-points): 7 s on 4 vCPUs (AMD EPYC).", "Our DFT code, r²SCAN DFPT Γ-point phonons, permittivity and Born charges with their ground state (6 atoms, 108 k-points, further k-points of its own for the field's response): 46 s on 4 vCPUs (Intel Xeon Platinum 8223CL).", "pydefect, finite-size charge corrections, 25 runs: 2 to 4 s each on 4 vCPUs, summing to 63 s.", "Our DFT code, r²SCAN+rVV10 single point, 7 runs (60 atoms, 1 k-point): from 20 s (charged cell) to 2.3 min (spin-polarised) on 4 vCPUs (Intel Xeon), summing to 7.0 min.", "Our DFT code, r²SCAN+rVV10 single point with band energies, 2 runs (6 atoms, 360 k-points): 9 s (bands at 20 k-points) and 12 s (bands at 4 k-points) on 4 vCPUs (Intel Xeon).", "Its runs, timed or not, include those on the perfect crystal, and any on an element, but not those behind its hull of competing phases."]}}